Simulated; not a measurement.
{"formula": "CsAmCl6", "space_group": "R-3m", "property": "effective masses", "method": {"name": "r²SCAN+rVV10 without spin–orbit coupling or phonons, as the bare bands' conductivity masses, averaged over each edge's carriers at 300 K", "program": "The DFT code and BoltzTraP2 26.3.1"}, "notes": ["A carrier's mass is the harmonic mean over directions.", "The distance to the next band is the least at one k-point, among the states within 0.1 eV of the edge.", "The masses are averaged over magnetic domains.", "The moments are held in their order, which a real crystal may have lost at 300 K. Another order, even of nearly the same energy, can halve or double a heavy mass.", "Values are capped at 50 mₑ. A heavier mass is only rough, and the interpolation's noise can make it far too light.", "In reality an actinide's 5f bands are much changed by spin–orbit coupling and by correlation, which are left out, so the figures for any edge that is made of them are only a rough guide.", "The remaining notes are on the crystal's structure and ground state.", "Rough estimates, from structures that learned potentials relaxed, put some other structures of this formula higher, and DFT didn't calculate them.", "Nearly all the compounds of Am from which the hull is built are copies of like elements' compounds, so a missing competing phase is likelier than usual.", "A partly filled 5f shell has several states in r²SCAN, and a calculation can end in one that is up to 0.1 eV per atom above the lowest, with another gap and another ranking of the magnetic orders. In our tests against measurement, r²SCAN bound trivalent americium too weakly, by about 0.8 eV for each Am atom, and tetravalent by 0.4. So it can make americium divalent where it really isn't.", "r²SCAN puts the filled 5f levels of americium too high and the empty ones too low, so the real gap may be much wider than r²SCAN's, as it was by 1.5 to 2 eV in our tests of three dioxides.", "r²SCAN+rVV10 can choose the wrong magnetic order, or give one to a crystal that really has none."], "caution": "Some of these results are doubtful; see the notes after them.", "values": {"electron_mass_mₑ": 2.5, "electron_masses_by_direction_mₑ": {"in the ab plane": 3.4, "along c": 1.6}, "electron_density_of_states_mass_mₑ": 6.0, "effective_density_of_conduction_states_at_300_K_per_cm3": 3.7e+20, "distance_to_the_next_conduction_band_of_its_spin_eV": 0.05, "hole_mass_mₑ": 4.1, "hole_masses_by_direction_mₑ": {"in the ab plane": 2.8, "along c": "over 50"}, "hole_density_of_states_mass_mₑ": 8.1, "effective_density_of_valence_states_at_300_K_per_cm3": 5.8e+20, "distance_to_the_next_valence_band_of_its_spin_eV": 0.02}, "structure": {"cell": {"a": 9.807, "c": 9.006}, "sites": [["Cs", "3a", 0, 0, 0], ["Am", "3b", 0, 0, 0.5], ["Cl", "18h", 0.1199, 0.8801, 0.6642]], "relaxed_in": "r²SCAN+rVV10", "starting_structure": "a guess, made by putting other elements into another crystal's structure, with its cell estimated from like compounds, by learned potentials and a fit to DFT's volumes"}, "ground_state": {"method": "r²SCAN+rVV10", "program": "dft", "energy_above_hull_meV_per_atom": 88, "magnetic_order": "antiferromagnetic"}, "notes_on_the_results": {"notes": ["Holes: 2.84 mₑ in the ab plane and 52 along c, with a harmonic mean of 4.14. Their density-of-states mass, with all bands and valleys, is 8.14 mₑ. At the edge's own wavevector, the next band of its spin lies 0.25 eV lower. Among the states within 0.1 eV of the edge, that vertical distance falls to about 0.02 eV.", "The gap of these bands, 0.66 eV, is well under HSE06's, 1.34, so their edges may be other states than the real ones, or have other shapes.", "The magnetic cell is twice as large as the crystal's primitive cell. That folds the bands, so the next band can be the same one, brought from another wavevector.", "The remaining notes are on the crystal's structure and ground state.", "The ground state's moments on americium are the spins alone, without the orbital moments that spin–orbit coupling brings. The real moments on americium, and their order, may be quite different, or they may vanish."], "on_the_method": {"known_error": "We have no test on magnets or on bands as narrow as its holes', whose masses depend strongly on the functional, and whose real carriers often hop as small polarons."}}, "run_times": {"this_property": ["r²SCAN+rVV10 single point with band energies, 6 runs (16 atoms, 80 k-points, spin-polarised): from 43 s (bands at 1 k-point) to 2.9 min (bands at 272 k-points) on 16 vCPUs (Intel Xeon), summing to 11 min.", "BoltzTraP2, band interpolation and Boltzmann transport (16 atoms, 18 bands, 542 irreducible k-points): 7 s on 4 vCPUs (Intel Xeon).", "Together these used 3.0 vCPU-hours."]}}